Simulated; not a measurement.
{"formula": "CdZnSe2", "space_group": "R3m", "property": "point defect", "of": {"defect": "interstitial Se"}, "method": {"name": "HSE06 supercell at one k-point, with the atoms held where r²SCAN+rVV10 left them after a search in PBEsol, and corrected for its size", "program": "VASP 6.6.1, with our DFT code for the band gap and the permittivities, and pydefect 0.10.1 for the correction"}, "notes": ["Charges from +2 to −2 were calculated, in a supercell of 48 atoms whose images lie 11.0 Å apart. There, at one mean-value k-point, away from Γ, VASP relaxed 16 defect structures with PBEsol, and then, with r²SCAN+rVV10, the best at each charge that the defect held. A relaxation stops, often at its first step in the second functional, once it is predicted to gain under 4 meV more in the first or 8 meV in the second, and that gain is counted. One that runs out of steps may have up to 50 meV left. The size correction (after Kumagai and Oba) uses a static permittivity of 9.6 to 10.0 by axis.", "Each charge's spin was chosen at a k-point that splits degenerate levels, and in PBEsol unless another came close there, so a higher one may be the true one. Only its likeliest places were calculated, so a lower one may have been missed. Only the nearest neighbours are listed, so longer bonds may be left out.", "The remaining notes are on the crystal's structure and ground state.", "The gap in r²SCAN+rVV10 is typically 20 to 30% too narrow, by our tests."], "values": {"host_band_gap_eV": 1.73, "stable_charges": [1, 0], "transition_levels": [{"charges": "+1/0", "above_valence_band_eV": 0.21, "below_conduction_band_eV": 1.51}]}, "structure": {"cell": {"a": 4.135, "c": 20.51}, "sites": [["Cd", "3a", 0, 0, 0], ["Zn", "3a", 0, 0, 0.4974], ["Se", "3a", 0, 0, 0.1282], ["Se", "3a", 0, 0, 0.6161]], "relaxed_in": "r²SCAN+rVV10", "starting_structure": "a calculated one from the Materials Project"}, "ground_state": {"method": "r²SCAN+rVV10", "program": "our DFT code", "energy_above_hull_meV_per_atom": 27, "magnetic_order": "none"}, "notes_on_the_results": {"notes": ["VASP then ran HSE06 on three of the defect's structures and on the perfect cell, with the atoms held. Those are the states that were stable in r²SCAN or might become so, and the hybrid hasn't tested any other charge. The valence-band top is the perfect cell's highest level, moved by r²SCAN's step from its k-point to the true top, and the gap of 1.7 eV is HSE06's by our DFT code.", "As the Fermi level rises through the gap, the defect's charge goes from +1 to 0. (+1/0) lies 0.21 eV above the valence-band top and 1.51 eV below the conduction-band bottom. No negative state was found to be stable in the gap.", "Counting from the valence-band top, the study from r²SCAN+rVV10's energies, in the same gap, has (+1/0) at 0.23 eV.", "At a charge of 0, it has 1 Zn at 2.36 Å, 1 Se at 2.39 Å and 1 Cd at 2.81 Å, and one Se atom has moved 1.1 Å away from it. At a charge of +1, with one unpaired electron and 67% of the atoms' spin on two Se, it has 1 Se at 2.33 Å and 1 Zn at 2.42 Å, and one Se atom has moved 0.9 Å away from it.", "The remaining notes are on the crystal's structure and ground state.", "Another structure of this formula, one built by analogy in space group I-42d, lies 23 meV per atom below the crystal."], "on_the_method": {"known_error": "This sort of defect wasn't checked systematically, but donors' levels deeper than 0.1 eV were 0.3 eV from measured ones on average, and anion vacancies' 0.5 eV."}}, "run_times": {"this_property": ["Our DFT code, r²SCAN single point, 2 runs (4 atoms): 5 s (108 k-points) and 7 s (392 k-points) on 4 vCPUs (AMD EPYC).", "Our DFT code, r²SCAN single point with band energies, 2 runs (4 atoms, 108 k-points): 4 s (bands at 3 k-points) and 7 s (bands at 68 k-points) on 4 vCPUs (AMD EPYC).", "Our DFT code, HSE06 single point (4 atoms, 196 k-points): 29 s on 16 vCPUs (Intel Xeon).", "Our DFT code, r²SCAN single point with band energies (4 atoms, 196 k-points, bands at 4 k-points): 8 s on 4 vCPUs (Intel Xeon).", "Our DFT code, r²SCAN DFPT Γ-point phonons, permittivity and Born charges with their ground state (4 atoms, 256 k-points, 864-point k-mesh for the density and further k-points of its own for the field's response): 17 s on 16 vCPUs (AMD EPYC).", "pydefect, finite-size charge corrections, 17 runs: 2 to 3 s each on 4 vCPUs (AMD EPYC), summing to 36 s.", "Its runs, timed or not, include those on the perfect crystal, and the semilocal search for the defect's structures."]}}